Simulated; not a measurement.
{"film": "amorphous In–Zn oxide (In:Zn = 1:3)", "defect": "two H in an oxygen vacancy", "method": "Plane-wave PAW DFT in VASP 6.6.1, with the potentials In_d, Ga_d_GW, Zn, O and H, at 450 eV, in a periodic amorphous cell of about 72 metal atoms, made self-consistent at the one k-point (¼, ¼, ¼). Each run begins with a rough one in PBEsol, which in a charged cell gives a BRMIX warning, as it starts from neutral atoms. Every run is a single point at a structure that r²SCAN relaxed in our DFT code, in a cell that a learned potential had quenched. A defect's structure is a minimum from a search about one site. It needn't be the lowest there, nor its charge the stable one. The cell has one defect for about 100 O, and a uniform background cancels any charge. Its O are matched to the perfect film's by the least movement, which also names any vacant site, and a distance from the defect is from the nearest of that site and its H. r²SCAN and LAK are meta-GGAs, and HSE06 is a screened hybrid. A shift is a core electron's binding energy, as XPS sees it, less its element's mean in the perfect cell. An initial-state shift has no hole, and is that of the depth of r²SCAN's 1s level, for the metals too. A shift with the hole comes from the cost in total energy of taking an electron from one atom's O 1s, In 3d, Ga 2p or Zn 2p shell and out of the cell, while the valence electrons relax, without spin, and the atoms and the other core electrons are held. That cost less the 1s level's depth is set against its mean over eight O, or two atoms of that metal, drawn at random from the perfect cell, and the difference is added to the initial-state shift. A defect's cell is aligned with the perfect one on the levels of the half of the atoms that lie furthest from the defect. The atoms described are any hydroxyl's O, the nearest metal to any H on metal and, where electrons are trapped, the nearby metal or pair of metals whose spheres gain most s electrons in r²SCAN. Beside an H, those must also match the metals that hold the electrons in our DFT code. If that leaves no O or no metal, the most changed one is added, which is that within 4 Å whose 1s level the defect moves most, up or down. In, Ga and Zn count as bonded to O within 2.65, 2.35 and 2.5 Å, and to H within 2.45, 2.2 and 2.25, and H to O within 1.3.", "film's_making": "The film is modelled by 7 cubic, periodic and stoichiometric cells of 153 atoms, with no surface and no hydrogen of their own. A learned potential cooled each from a melt, at 30 K/ps from 1,900 to 700 K, at no pressure. Most compositions were cooled more slowly, but those like this one then tend to crystallise. 3 more of this film's cells were dropped for beginning to crystallise. r²SCAN relaxed the cells to zero pressure, though a cube keeps a shear stress of about 1 GPa, and aged them: it put a vacancy (neutral, and +2) or a proton at each O, or a hydride beside each metal atom, relaxed, undid that and relaxed again, and kept any form that was over 0.04 eV lower with no O–O or metal–metal bond. A wider search can still find lower ones. A sputtered or ALD film isn't made so, and its structure may differ.", "known_errors": "An initial-state shift can have the wrong sign beside a defect: in our first 450 or so defects, r²SCAN's hole added 0.4 to 1.0 eV at a hydroxyl, and took 0.3 to 1.0 eV from a metal with trapped electrons, 0.2 ± 0.1 from a hydride's metal and 0.1 ± 0.2 from an O beside a vacancy. Beside a charged defect that was alone, with no free carriers, the shifts would be roughly 0.2 eV higher for each positive charge and lower for each negative one, which can be 100% of them, and that isn't added. The few drawn atoms leave the zero of the shifts with a hole unsure by about 0.04 eV, or 8% of a shift of 0.5 eV. In five defects' cells, a cutoff of 600 eV or four k-points moved r²SCAN's shifts by at most 0.01 eV, or 2% of their mean size. Between gases, such shifts were within about 5% of those of PySCF with all electrons, though each metal had only two or three gases. No larger cell was tried, and no second code has repeated a film.", "lab_check": "Against hydroxyls' measured O 1s shifts in eight crystalline hydroxides and oxyhydroxides, r²SCAN's were 14% (0.16 eV) off on average, mostly too small, which passes our bar of 25%. LAK's and HSE06's were 12% off. In amorphous InGaZnO₄, ZnGa₂O₄ and ZnAl₂O₄, seven separations of O 1s from a metal's line, less the same in that metal's own oxide, were 92% (0.23 eV) off in r²SCAN, which misses that bar, though the sources themselves scatter by 0.1 to 0.3 eV. The shifts of metal–metal bonds in GaSe and InSe had the right sign and were 33% too small, but are too few for a test. No shift at a vacancy or a hydride was checked.", "series": "XPS shifts: pairs of H in oxygen vacancies in amorphous In–Zn oxide (In:Zn = 1:3)", "cell": {"name": "cell 1, site 129", "atoms_with_no_defect": "In18 Zn54 O81", "side_Å": 12.35, "film's_density_g/cm³": 6.03}, "charge": "0", "hydrogen_is": "two H on metals", "metals_about_the_vacant_site_in_the_perfect_film": "In3Zn", "atoms_within_4_Å_of_the_defect_or_described_below,_by_their_numbers_in_this_cell,_xyz_in_Å": "the vacant site: -0.37 0.61 -1.03; H 152: 0.00 0.00 0.00; H 153: -0.37 1.19 -1.68; Zn 24: -1.34 0.61 0.87; In 17: -0.28 0.09 -3.06; In 6: 1.68 0.55 -0.35; In 8: -1.91 2.59 -1.76; O 136: -1.13 2.57 0.23; O 132: -2.39 0.95 -3.08; O 78: -0.41 -0.04 2.48; O 120: 1.87 -1.61 0.60; O 80: -0.48 3.37 -3.14; O 143: -1.49 -1.86 -1.16; O 140: 1.87 2.57 -1.33; O 119: 1.72 -0.50 -2.30; In 1: 0.38 -2.74 -0.28; Zn 71: -2.93 -0.47 -1.68; O 74: 1.65 1.93 1.44; Zn 18: 0.77 3.22 0.17; Zn 64: 1.54 -0.88 2.40; O 111: -3.10 0.11 0.20; O 98: -0.97 -2.66 1.43; O 142: 0.61 0.94 -4.72; Zn 54: 1.37 3.90 -2.67; Zn 39: 0.43 1.66 2.97; Zn 49: -0.39 2.63 -5.00; Zn 48: -2.63 -2.53 0.29; O 106: -1.23 -1.52 -4.10; O 134: 3.76 0.75 -0.42; O 113: -3.98 2.79 -1.39; Zn 29: -1.15 -2.91 -2.76", "atoms": [{"line": "O 1s of atom 120", "is": "the most changed O within 4 Å", "neighbours_(and_how_many_O_each_metal_has)": "Zn at 1.97 Å (4 O), Zn at 2.00 Å (4 O), In at 2.08 Å (5 O), In at 2.37 Å (5 O)", "from_the_defect_Å": 2.54, "in_the_perfect_film": "Zn at 1.98 Å (4 O), Zn at 2.07 Å (4 O), In at 2.10 Å (5 O), In at 2.29 Å (6 O)", "moved_from_there_Å": 0.26, "initial-state_shift_in_r²SCAN_eV": 0.08, "of_which_the_change_from_the_perfect_film_eV": -0.38, "shift_with_the_hole_eV": {"r²SCAN": 0.03, "LAK": 0.03, "HSE06": 0.04}}, {"line": "Zn 2p of atom 24", "is": "the nearest metal to an H on metal", "neighbours": "O at 1.95, 1.97 and 2.07 Å; H at 1.71 Å; nearest metal Zn at 2.94 Å", "from_the_defect_Å": 1.71, "in_the_perfect_film": "O at 1.95, 1.97, 2.02 and 2.14 Å; nearest metal Zn at 2.97 Å", "moved_from_there_Å": 0.17, "initial-state_shift_in_r²SCAN_eV": 0.44, "of_which_the_change_from_the_perfect_film_eV": 0.28, "shift_with_the_hole_eV": {"r²SCAN": 0.12, "LAK": 0.08, "HSE06": 0.12}}, {"line": "In 3d of atom 17", "is": "the nearest metal to an H on metal", "neighbours": "O at 2.06, 2.14, 2.22 and 2.28 Å; H at 1.77 Å; nearest metal Zn at 3.04 Å", "from_the_defect_Å": 1.77, "in_the_perfect_film": "O at 2.08, 2.11, 2.13, 2.18 and 2.19 Å; nearest metal Zn at 3.04 Å", "moved_from_there_Å": 0.09, "initial-state_shift_in_r²SCAN_eV": 0.28, "of_which_the_change_from_the_perfect_film_eV": 0.11, "shift_with_the_hole_eV": {"r²SCAN": 0.13, "LAK": 0.12, "HSE06": 0.12}}], "other_atoms_within_4_Å": {"columns": "the atom (and its neighbours), its distance from the defect in Å, its initial-state shift in r²SCAN, and the change in that from the perfect film, in eV", "rows": ["In 6 (5 O and 1 H, was 6 O) 1.80 -0.02 0.10", "In 8 (5 O and 1 H, was 6 O) 2.08 0.25 0.19", "O 136 (InZn3) 2.46 0.42 0.27", "O 132 (In2Zn2) 2.47 -0.04 -0.21", "O 78 (InZn3) 2.51 -0.12 -0.26", "O 80 (InZn3) 2.63 0.03 0.05", "O 143 (InZn3) 2.65 0.12 0.10", "O 140 (InZn3) 2.66 -0.25 0.11", "O 119 (In3Zn, was In3Zn2) 2.68 -0.34 -0.29", "In 1 (5 O) 2.78 0.35 0.04", "Zn 71 (4 O) 2.85 0.56 0.10", "O 74 (InZn3) 2.92 -0.45 -0.10", "Zn 18 (4 O) 2.97 -0.01 0.02", "Zn 64 (4 O) 2.98 0.04 -0.09", "O 111 (InZn2, was InZn3) 3.04 -0.03 -0.01", "O 98 (In3Zn) 3.17 -0.15 -0.06", "O 142 (InZn3) 3.20 0.26 0.07", "Zn 54 (4 O, was 5 O) 3.37 0.12 0.28", "Zn 39 (4 O) 3.43 -0.42 -0.19", "Zn 49 (4 O) 3.62 0.13 -0.08", "Zn 48 (4 O) 3.66 0.11 0.04", "O 106 (InZn3) 3.73 0.49 0.07", "O 134 (In3Zn) 3.86 0.01 0.04", "O 113 (InZn3) 3.96 0.07 0.05", "Zn 29 (4 O) 3.99 0.06 -0.03"]}, "initial-state_shifts_in_r²SCAN_of_the_cell's_80_O": {"mean_change_from_the_perfect_film_of_the_15_within_4_Å_eV": -0.04, "greatest_eV": {"here": 0.57, "at_the_same_sites_in_the_perfect_film": 0.66}, "number_over_+0.8_eV": {"here": 0, "at_the_same_sites_in_the_perfect_film": 0}}, "mean_seconds_for_one_hole_on_16_vCPUs,_with_the_last_two_starting_from_r²SCAN's_orbitals": {"the start in PBEsol": 209, "r²SCAN": 291, "LAK": 440, "HSE06": 2345}, "run_times": ["r²SCAN ground state, with core levels and field gradients, in VASP, 2 runs (153 to 154 atoms): 464 to 555 s each on 16 vCPUs (AMD EPYC).", "single points with a core hole in r²SCAN, then LAK, then HSE06, in VASP, 3 runs (154 atoms): 2,415 to 3,827 s each on 16 vCPUs (AMD EPYC).", "LAK ground state, with core levels and field gradients, in VASP (154 atoms): 526 s on 16 vCPUs (AMD EPYC).", "HSE06 ground state, with core levels and field gradients, in VASP (154 atoms): 2,459 s on 16 vCPUs (Intel Xeon)."]}